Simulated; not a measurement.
{"formula": "KScPuBr6", "space_group": "P-31c", "property": "magnetic ground state among collinear orders", "method": {"name": "r²SCAN+U (U = 1 eV on Pu)", "program": "dft", "known_error": "Our tests don't give its error for the magnetic order of a compound of Np or Pu, and it can choose the wrong order, or give one to a crystal that really has none."}, "notes": ["The moments are spins alone, and a site's is that within a sphere whose radius is about 0.4 of its atom's shortest bond.", "The values with spin–orbit coupling rest on a further run, with no atom moved and the spins started along c. All the others leave it out. A small change in an actinide's spin doesn't show that the coupling matters little.", "The moments on plutonium are the spins alone, without the orbital moment, which opposes the spin and is usually as large or larger. The real moments on plutonium, and their order, may be quite different, or they may vanish. With five 5f electrons plutonium's real moment is about 1 μB at most, and with six it is zero, so a larger spin here doesn't mean a larger real moment."], "caution": "Some of these results are doubtful; see the notes after them.", "values": {"magnetic_order": "ferromagnetic", "kind_of_order_is_decided_in_this_method": false, "net_moment_μB_per_formula_unit": 6.0, "magnetisation_T": 0.21, "site_moments_μB": {"Sc": 0.2, "Pu": 5.39}, "with_spin_orbit": {"sizes_of_spin_moments_μB": {"Sc": 0.28, "Pu": 5.15}, "net_spin_moment_μB_per_formula_unit": 5.86}, "without_it_on_the_same_k_points": {"sizes_of_spin_moments_μB": {"Sc": 0.2, "Pu": 5.39}, "net_spin_moment_μB_per_formula_unit": 6.0}, "list_of_orders": [{"order": "parallel spins", "energy_meV_per_magnetic_atom": 0}, {"order": "spins opposed in none of the Pu–Pu pairs at 7.33 Å and half at 8.15 Å", "energy_meV_per_magnetic_atom": 0.0}, {"order": "spins opposed in none of the Pu–Pu pairs at 7.33 Å and all at 8.15 Å", "energy_meV_per_magnetic_atom": 0.5}, {"order": "spins opposed in half of the Pu–Pu pairs at 7.33 Å and none at 8.15 Å", "energy_meV_per_magnetic_atom": 3.2}, {"order": "spins opposed in all of the Pu–Pu pairs at 7.33 Å and none at 8.15 Å", "energy_meV_per_magnetic_atom": 6.2}]}, "structure": {"cell": {"a": 7.359, "c": 13.97}, "sites": [["K", "2b", 0, 0, 0], ["Sc", "2c", "1/3", "2/3", 0.25], ["Pu", "2d", "2/3", "1/3", 0.25], ["Br", "12i", 0.0308, 0.3779, 0.1371]], "relaxed_in": "r²SCAN+U (U = 1 eV on Pu)", "starting_structure": "a calculated one from the Alexandria database"}, "ground_state": {"method": "r²SCAN+U", "program": "dft", "energy_above_hull_meV_per_atom": 9}, "notes_on_the_results": {"notes": ["By their coarse meshes of k-points, the list's energies can be several meV off.", "The magnetic order is undecided, since the lowest states are too close to rank with confidence. One of them has opposed spins and no net moment, and the values are for another.", "This is the lowest state found from nine collinear starts. The list's distances and energies, per Pu, are from rougher runs with fewer k-points, on the structure relaxed from parallel spins. With the full k-points, and relaxed only where that promised a gain, the best other state lies 0.1 meV per Pu higher. In the rougher runs, an opposed order at +3.2 meV per Pu has a gap in r²SCAN+U that is 0.07 eV wider than parallel spins'. The list leaves out further states, from +3.2 up.", "An order of the f orbitals strains the crystal by up to 0.8% and shifts atoms by up to 0.04 Å, which is averaged out in the structure that is given.", "The electrons with a U may settle in several states, and this is the lowest that a search found in this cell. The orbitals with a U have less symmetry than the starting structure, and the atoms were free to follow."]}}